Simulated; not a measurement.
{"formula": "MnNpO4", "space_group": "Cmmm", "property": "orbital make-up of the electronic states", "method": {"name": "r²SCAN+U (U = 1.7 eV on Mn and 1 eV on Np), with Löwdin's projections of the states", "program": "dft", "known_error": "We haven't tested it with a U on an f shell, and without a U another choice of orbitals often changes a share by 10 to 60% of itself, and typically moves a centre by 0.1 eV, or by 0.3 for an early metal's d and 0.7 for a metal's p."}, "notes": ["The DFT code projects the states on free atoms' orbitals, made orthogonal by Löwdin's method, and our own script averages over energy, so counts and shares are approximate.", "A shell's centre is the mean energy of the middle 80% of its filled states, over all its element's atoms, and its marks are the means around their 10% and 90% points. Its count includes its share of the bonds, so a formally empty shell has one too.", "What a shell has below the lowest energy that is counted, as in the 2s bands of N, O and F, is left out, so its count can be short.", "Energies are from the Fermi level, and states are counted down to −12 eV. A shell may have gaps between its marks, so its centre is a mean and needn't be a level. Weight in a distant band can pull a mark far out, and the centre too.", "The U lowers the filled states of the shell that it acts on and raises the empty ones, so these figures depend on its size.", "In reality the 5f states of Np are much changed by spin–orbit coupling and by correlation, which are left out, so their figures are only a rough guide.", "Densities of states are of both spins, and are converged to about 5%, except beside narrow peaks and in dips. Those at the Fermi level are averaged over about 0.1 eV, so beside a steep edge they take in its tail.", "The rest of the states lies in shells that aren't named, such as most elements' outer s, or in no orbital, as between the atoms. Most metals' empty p shells aren't projected on, so their neighbours' counts and shares take in part of that weight.", "The d shell of Np is wide enough to take in part of the neighbours' states, so its weight in the filled states and at the Fermi level can be too high.", "The remaining notes are on the crystal's structure and ground state.", "The ground state's moments on neptunium are the spins alone, without the orbital moments that spin–orbit coupling brings. The real moments on neptunium, and their order, may be quite different, or they may vanish.", "r²SCAN+U can choose the wrong magnetic order, or give one to a crystal that really has none."], "caution": "The crystal's structure or ground state is in some doubt; see the notes after the results.", "values": {"filled_shells": {"Mn 3d": {"electrons_per_atom": 5.0, "centre_eV": -3.55, "lower_mark_eV": -5.5, "upper_mark_eV": -1.1}, "Np 6d": {"electrons_per_atom": 1.6, "centre_eV": -4.71, "lower_mark_eV": -6.0, "upper_mark_eV": -2.6}, "Np 5f": {"electrons_per_atom": 3.6, "centre_eV": -2.33, "lower_mark_eV": -4.5, "upper_mark_eV": -0.6}, "O 2p": {"electrons_per_atom": 4.7, "centre_eV": -3.76, "lower_mark_eV": -5.6, "upper_mark_eV": -1.9}}, "states_at_the_fermi_level_per_eV_per_atom": 0.16, "mean_states_per_eV_per_atom_in_ranges_from_the_fermi_level": {"−1.5 to 0 eV": 0.32, "−0.3 to 0 eV": 0.28, "0 to 0.3 eV": 0.1, "0 to 1.5 eV": 0.18}, "shares_at_the_fermi_level_percent": {"Np 5f": 37, "Mn 3d": 32, "O 2p": 23, "Np 6d": 2, "the rest": 6}, "states_at_the_fermi_level_per_eV_per_atom_of_its_element": {"Mn 3d": 0.31, "Np 6d": 0.017, "Np 5f": 0.35, "O 2p": 0.053}}, "structure": {"cell": {"a": 6.604, "b": 6.558, "c": 3.488}, "sites": [["Mn", "2a", 0, 0, 0], ["Np", "2c", 0.5, 0, 0.5], ["O", "4h", 0.2015, 0, 0.5], ["O", "4i", 0, 0.2995, 0]], "relaxed_in": "r²SCAN+U (U = 1.7 eV on Mn and 1 eV on Np)", "starting_structure": "a calculated one, made by putting other elements into a structure from the Materials Project or the Crystallography Open Database and relaxing it with the learned potential PET-OMat"}, "ground_state": {"method": "r²SCAN+U", "program": "dft", "energy_above_hull_meV_per_atom": 79, "magnetic_order": "ferromagnetic", "kind_of_order_is_decided_in_this_method": false}, "notes_on_the_results": {"notes": ["Within 1.5 eV of the Fermi level the density of states, per eV and atom and averaged over about 0.1 eV, is highest (0.90) at −1.40 eV. It stays above half of that from −1.63 to −1.23 eV, which reaches beyond those 1.5 eV. Within 1.5 eV of the Fermi level it is lowest (0.090) at +0.15 eV.", "The remaining notes are on the crystal's structure and ground state.", "The electrons with a U may settle in several states, and this is the lowest that a search found in this cell.", "The crystal comes out as a metal with its U, which suits insulators: a U favours moments, and an order of charges or orbitals that would open a gap can be missed."]}, "run_times": {"this_property": ["r²SCAN+U single point with density of states (6 atoms, 640 k-points, 3,724-point k-mesh for the density of states, spin-polarised): 28 s on 16 vCPUs (AMD EPYC)."]}}